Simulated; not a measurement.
{"formula": "NiGa2VO6", "space_group": "C2/c", "property": "relaxed structure and formation energy", "method": {"name": "r²SCAN+U (U = 2.4 eV on Ni and 1 eV on V)", "program": "dft", "known_error": "On oxides and halides with a U in our tests, it missed measured formation enthalpies by 0.03 eV per atom and volumes by 1% on average. Its competing phases and elements may have used any of our builds. Put on one zero, their energies agreed within 0.13 meV per atom in nine of ten, but about one magnetic run in fifty ended in another state."}, "notes": ["A learned potential took the relaxation's first steps, and DFT finished it. No distortion of lower symmetry was looked for, except any that an order of spins or orbitals brings, so the crystal may be unstable against one.", "The hull is built from a list of measured and predicted phases of these elements, in the same method. Most of those were relaxed by a learned potential and then loosely by DFT, which in a few left the potential's cell as it was.", "The energies of the metals with a U, and of O₂, F₂ and Cl₂, each have a shift that is fitted to measured formation enthalpies.", "A label such as O1 counts that element's sites, in the structure's order.", "The formation energy is relative to Ni's fitted energy, α-Ga, V's fitted energy and O₂'s fitted energy.", "Our list of phases has no other structure of this formula, so none was compared.", "Its gap is called direct or indirect in the zone of the magnetic cell, which is twice as large as the crystal's primitive cell and folds its bands.", "In our tests on oxides, the gap in r²SCAN with a U missed measured ones by 0.5 eV on average, and was about as often too wide as too narrow.", "r²SCAN+U can choose the wrong magnetic order, or give one to a crystal that really has none."], "caution": "Some of these results are doubtful; see the notes after them.", "values": {"formation_energy_eV_per_atom": -2.06, "energy_above_hull_meV_per_atom": 45, "band_gap_eV": 1.53, "gap_is_direct": false, "least_direct_gap_eV": 1.55, "density_g_per_cm3": 5.37, "volume_Å3_per_atom": 10.68, "magnetic_order": "antiferromagnetic", "kind_of_order_is_decided_in_this_method": true, "net_moment_μB_per_formula_unit": 0.0, "dimensions_of_bonding": 3, "is_polar": false, "nearest_neighbours_Å": {"Ga–O": 1.83, "V–O": 1.84, "Ni–O": 2.06}, "neighbours": {"Ni": "6 O (2 at 2.06, 2 at 2.07 and 2 at 2.08 Å) [NiO₆ octahedron, angles 79 to 99°]", "Ga": "4 O at 1.83 to 1.86 Å [GaO₄ tetrahedron, angles 105 to 116°]", "V": "6 O (2 at 1.84, 2 at 1.98 and 2 at 2.03 Å) [VO₆ octahedron, uneven bonds, angles 84 to 95°]", "O1": "1 Ga at 1.83 Å, 1 V at 1.84 Å (Ga–O–V 134°) and 1 Ni at 2.07 Å", "O2": "1 Ga at 1.84 Å, 1 V at 1.98 Å and 2 Ni at 2.06 and 2.08 Å", "O3": "2 Ga at 1.85 and 1.86 Å and 1 V at 2.03 Å"}, "shortest_distances_of_other_pairs_Å": {"Ni–V": 2.98, "Ni–Ni": 2.99, "Ga–Ga": 3.04, "Ga–V": 3.36, "Ni–Ga": 3.36}, "lowest_mixture_of_other_formulas": [{"formula": "NiGa2O4", "space_group": "P4_122", "share_of_atoms": 0.7, "formation_energy_eV_per_atom": -1.951, "structure_is_from": "OQMD"}, {"formula": "VO2", "space_group": "P2_1/c", "share_of_atoms": 0.3, "formation_energy_eV_per_atom": -2.465, "structure_is_from": "our own calculations"}], "energy_above_that_mixture_meV_per_atom": 45}, "structure": {"cell": {"a": 9.537, "b": 8.871, "c": 5.123, "beta": 99.75}, "sites": [["Ni", "4e", 0, 0.0873, 0.25], ["Ga", "8f", 0.1907, 0.4075, 0.3054], ["V", "4e", 0, 0.7407, 0.25], ["O", "8f", 0.104, 0.259, 0.0863], ["O", "8f", 0.1133, 0.0935, 0.6308], ["O", "8f", 0.1338, 0.4131, 0.6326]], "relaxed_in": "r²SCAN+U (U = 2.4 eV on Ni and 1 eV on V)", "before_relaxation": {"source": "a calculated one from the Alexandria database", "space_group": "C2/c", "cell": {"a": 9.652, "b": 8.988, "c": 5.19, "beta": 99.83}, "sites": [["Ni", "4e", 0, 0.0869, 0.25], ["Ga", "8f", 0.1909, 0.407, 0.306], ["V", "4e", 0, 0.7391, 0.25], ["O", "8f", 0.1042, 0.2585, 0.0888], ["O", "8f", 0.1131, 0.0938, 0.6303], ["O", "8f", 0.1338, 0.4138, 0.6328]]}}, "notes_on_the_results": {"notes": ["Through its 6 O, Ni shares edges with 2 Ni and 3 V, and corners with 6 Ga. Through its 4 O, Ga shares corners with 3 Ni, 2 Ga (Ga–O–Ga 110°) and 4 V. Through its 6 O, V shares edges with 3 Ni, and corners with 8 Ga.", "Occupations of the d shells' natural orbitals, out of 1 for each spin, with U = 2.4 eV on Ni and 1 eV on V: Ni, majority 1.00 × 3, 0.99 × 2 and minority 1.00 × 2, 0.99, 0.15, 0.14; V, majority 0.99, 0.36, 0.27, 0.24, 0.21 and minority 0.31, 0.27, 0.18, 0.16, 0.09.", "The electrons with a U may settle in several states, and this is the lowest that a search found in this cell."]}, "run_times": {"relaxation_and_ground_state": ["The learned potential PET-OMat, first guess at the structure, which DFT may not use (20 atoms): 9 s on 4 vCPUs (AMD EPYC).", "r²SCAN+U single point, 11 runs (20 atoms): from 10 s (48 k-points, light settings) to 23 s (48 k-points, spin-polarised, light settings) on 4 vCPUs (AMD EPYC), summing to 3.4 min.", "r²SCAN+U single point, 23 runs (spin-polarised): from 7 s (20 atoms, 64 k-points, light settings) to 34 s (40 atoms, 112 k-points) on 16 vCPUs (AMD EPYC), summing to 5.8 min.", "r²SCAN+U search for the lowest filling of the orbitals (20 atoms, 12 k-points, spin-polarised, light settings): 72 s on 4 vCPUs (AMD EPYC).", "r²SCAN+U search for the lowest filling of the orbitals (40 atoms, 9 k-points, spin-polarised, light settings): 9 s on 16 vCPUs (AMD EPYC).", "r²SCAN+U relaxation, 2 runs (spin-polarised): 18 s (20 atoms, 48 k-points, 7 steps) and 68 s (40 atoms, 112 k-points, 4 steps) on 16 vCPUs (AMD EPYC).", "r²SCAN+U single point with band energies, 2 runs (40 atoms, 112 k-points, spin-polarised): 60 s (bands at 33 k-points) and 89 s (bands at 70 k-points) on 16 vCPUs (AMD EPYC).", "Together these used 2.9 vCPU-hours."]}}